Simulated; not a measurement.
{"formula": "Hf5Sn2", "space_group": "Cmcm", "property": "orbital make-up of the electronic states", "method": {"name": "r²SCAN, with Löwdin's projections of the states", "program": "our DFT code", "known_error": "In our tests on 61 crystals, our DFT code and VASP agreed within 0.05 eV on a centre and 1 point on a share nine times in ten, but another choice of orbitals often changes a share by 10 to 60% of itself, and typically moves a centre by 0.1 eV, or by 0.3 for an early metal's d and 0.7 for a metal's p."}, "notes": ["Our DFT code projects the states on free atoms' orbitals, made orthogonal by Löwdin's method, and our own script averages over energy, so counts and shares are approximate.", "A shell's centre is the mean energy of the middle 80% of its filled states, over all its element's atoms, and its marks are the means around their 10% and 90% points. Its count includes its share of the bonds, so a formally empty shell has one too.", "Energies are from the Fermi level, and states are counted down to −17 eV. A shell may have gaps between its marks, so its centre is a mean and needn't be a level. Weight in a distant band can pull a mark far out, and the centre too.", "Densities of states are of both spins, and are converged to about 5%, except beside narrow peaks and in dips. Those at the Fermi level are averaged over about 0.1 eV, so beside a steep edge they take in its tail.", "The rest of the states lies in shells that aren't named, such as most elements' outer s, or in no orbital, as between the atoms. Most metals' empty p shells aren't projected on, so their neighbours' counts and shares take in part of that weight.", "These states are calculated without spin–orbit coupling, which would split Hf 5d and Sn 5p."], "structure": {"cell": {"a": 4.19, "b": 35.942, "c": 4.166}, "sites": [["Hf", "4c", 0, 0.0309, 0.25], ["Hf", "4c", 0, 0.2498, 0.25], ["Hf", "4c", 0, 0.4673, 0.25], ["Hf", "4c", 0, 0.6088, 0.25], ["Hf", "4c", 0, 0.8239, 0.25], ["Sn", "4c", 0, 0.6894, 0.25], ["Sn", "4c", 0, 0.9054, 0.25]], "relaxed_in": "r²SCAN", "starting_structure": "a calculated one from the Alexandria database"}, "values": {"filled_shells": {"Hf 5d": {"electrons_per_atom": 3.1, "centre_eV": -1.77, "lower_mark_eV": -4.8, "upper_mark_eV": -0.4}, "Sn 5s": {"electrons_per_atom": 1.3, "centre_eV": -8.18, "lower_mark_eV": -9.2, "upper_mark_eV": -5.4}, "Sn 5p": {"electrons_per_atom": 3.1, "centre_eV": -2.92, "lower_mark_eV": -4.9, "upper_mark_eV": -1.2}}, "states_at_the_fermi_level_per_eV_per_atom": 0.55, "mean_states_per_eV_per_atom_in_ranges_from_the_fermi_level": {"−1.5 to 0 eV": 0.86, "−0.3 to 0 eV": 0.63, "0 to 0.3 eV": 0.56, "0 to 1.5 eV": 0.7}, "shares_at_the_fermi_level_percent": {"Hf 5d": 88, "Sn 5p": 5, "the rest": 6}, "states_at_the_fermi_level_per_eV_per_atom_of_its_element": {"Hf 5d": 0.68, "Sn 5s": 0.007, "Sn 5p": 0.097}}, "ground_state": {"method": "r²SCAN", "program": "our DFT code", "energy_above_hull_meV_per_atom": 39, "magnetic_order": "none"}, "notes_on_the_results": {"notes": ["Within 1.5 eV of the Fermi level the density of states, per eV and atom and averaged over about 0.1 eV, is highest (1.39) at −1.35 eV. It stays above half of that from −1.58 to −1.07 eV, which reaches beyond those 1.5 eV. Within 1.5 eV of the Fermi level it is lowest (0.54) at +0.10 eV."]}, "run_times": {"this_property": ["Our DFT code, r²SCAN single point with density of states (14 atoms, 9×9×9 k-mesh, 16×16×16 k-mesh for the density of states): 20 min on 16 vCPUs (Intel Xeon)."]}}